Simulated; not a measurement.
{"formula": "Rb2NaLiSe2", "space_group": "Ibam", "property": "orbital make-up of the electronic states", "method": {"name": "r²SCAN+rVV10, with Löwdin's projections of the states", "program": "our DFT code", "known_error": "In our tests on 61 crystals, our DFT code and VASP agreed within 0.05 eV on a centre and 1 point on a share nine times in ten, but another choice of orbitals often changes a share by 10 to 60% of itself, and typically moves a centre by 0.1 eV, or by 0.3 for an early metal's d and 0.7 for a metal's p."}, "notes": ["Our DFT code projects the states on free atoms' orbitals, made orthogonal by Löwdin's method, and our own script averages over energy, so counts and shares are approximate.", "A shell's centre is the mean energy of the middle 80% of its filled states, over all its element's atoms, and its marks are the means around their 10% and 90% points. Its count includes its share of the bonds, so a formally empty shell has one too.", "Energies are from the valence-band top, and states are counted down to −17 eV. A shell may have gaps between its marks, so its centre is a mean and needn't be a level. Weight in a distant band can pull a mark far out, and the centre too.", "The shares of the highest filled and the lowest empty state are means over any states that are degenerate with them. Those within 0.3 eV can differ, since a flatter band nearby can outweigh that state.", "These states are calculated without spin–orbit coupling, which would split Rb 4p and Se 4p.", "The remaining notes are on the crystal's structure and ground state.", "The gap in r²SCAN+rVV10 is typically 20 to 30% too narrow, by our tests."], "caution": "Some of these results are doubtful; see the notes after them.", "structure": {"cell": {"a": 6.714, "b": 15.108, "c": 6.67}, "sites": [["Rb", "8j", 0.2515, 0.328, 0], ["Na", "4a", 0, 0, 0.25], ["Li", "4b", 0.5, 0, 0.25], ["Se", "8j", 0.23, 0.5973, 0]], "relaxed_in": "r²SCAN+rVV10", "starting_structure": "a calculated one from the Alexandria database"}, "values": {"filled_shells": {"Rb 4p": {"electrons_per_atom": 6.0, "centre_eV": -10.79, "lower_mark_eV": -11.3, "upper_mark_eV": -10.4}, "Se 4p": {"electrons_per_atom": 5.4, "centre_eV": -0.79, "lower_mark_eV": -1.5, "upper_mark_eV": -0.2}}, "shares_within_0.3_eV_of_the_valence_band_top_percent": {"Se 4p": 96, "the rest": 4}, "shares_within_0.3_eV_of_the_conduction_band_bottom_percent": {"Se 4p": 5, "the rest": 95}, "shares_of_the_highest_filled_state_percent": {"Se 4p": 98, "the rest": 2}, "shares_of_the_lowest_empty_state_percent": {"Se 4p": 1, "the rest": 99}}, "ground_state": {"method": "r²SCAN+rVV10", "program": "our DFT code", "energy_above_hull_meV_per_atom": 10, "magnetic_order": "none"}, "notes_on_the_results": {"notes": ["The highest energy at which Rb 4p holds most of the states is −10.25 eV, and the next band begins 8.40 eV above that.", "The rest of the states lies in shells that aren't named, such as most elements' outer s, or in no orbital, as between the atoms. At the conduction-band bottom it is so large that the named shells are a poor description. Most metals' empty p shells aren't projected on, so their neighbours' counts and shares take in part of that weight."]}, "run_times": {"this_property": ["Our DFT code, r²SCAN+rVV10 single point with density of states (12 atoms, 4×4×4 k-mesh, 9×9×9 k-mesh for the density of states): 34 s on 16 vCPUs (Intel Xeon)."]}}